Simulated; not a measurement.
{"material": "amorphous SiO₂/largely crystalline HfO₂ with an oxide layer of 50% Mo and 50% Yb", "family": "dipole layers between amorphous silica and largely crystalline hafnia", "design": {"dopant": "Yb", "codopant": "Mo", "share": 50}, "added_cations_1e14_per_cm2": {"Mo": 3.63, "Yb": 3.63}, "method": "Learned potentials made this structure. NEP89 quenched the two films, and PET-MAD relaxed them, and then, with every mass set to 25 u, melted the middle of the stack at 5000 K, held it at 3200 K for 4.5 ps, cooled it to 1400 K in 9 ps and then to 100 K, and relaxed it. r²SCAN in VASP at 420 eV (PAW, Γ point, dipole correction) then relaxed it for up to 12 steps, towards 0.12 eV/Å. Atoms tagged 0 stayed where the potentials put them, and those tagged 2 moved as one body. A threshold shift is the vacuum step of a blank, which is the same stack with a layer of HfO₂, less this stack's. The learned potential is poor for open 4f shells, so it melted Lu in place of Yb, and only the DFT relaxation tells the two apart. There Yb is trivalent, with its 4f electrons held in the core, so their levels are left out of the gap. Our DFT code has no PAW file of Eu, Gd or Yb with 4f in the core, so VASP calculated these cells. The undoped ones are our DFT code's.", "check_against_measurements": "This method missed its check: for six elements, differences between mean shifts were 0.32 V off, where 0.25 was allowed and predicting no change gives 0.44. That supports a large change's direction, and not its size. The other quantities are unchecked. No measured shift was compared for Mo. No measured shift was compared for Yb.", "limits": "There is no silicon channel, gate metal or fixed charge, and the layer was put at the interface by hand. The potentials have no explicit long-range electrostatics. PET-MAD's energies favour large dipoles more than r²SCAN's do, so it probably exaggerates differences between layers. The slab's free faces can set its gap. The melt's height is fixed by an assumed volume for each oxide, which the added thickness mostly repeats.", "note": "This is one small glass. Its step scatters from glass to glass by 0.6 to 1.2 V, depending on the layer, so only the mean of many is a prediction. A state's shares are of its weight inside VASP's PAW spheres, and another division would give other shares.", "zero_of_the_shifts": "The blank only adds HfO₂ to HfO₂, which should shift nothing, yet its vacuum step lies 0.26 ± 0.05 V from that of the stack with no layer, for an unknown cause. So the zero of these shifts is unsure by about that much, and those from the blank were mostly more negative than the measured ones. This layer's mean shift is negative from the blank and positive from the stack with no layer, so the calculation doesn't show which way it moves a threshold.", "threshold_shift_of_all_cells_V": {"mean": -0.118, "standard_error": 0.078, "cells": 128, "mean_from_the_stack_with_no_layer": 0.147}, "r2SCAN": {"vacuum_step_hafnia_less_silica_eV": -1.857, "slab_gap_eV": 2.281, "highest_filled_state_shares": {"Si": 0.0, "O": 0.93, "Hf": 0.0, "Yb": 0.06, "Mo": 0.0}, "lowest_empty_state_shares": {"Si": 0.0, "O": 0.25, "Hf": 0.03, "Yb": 0.03, "Mo": 0.68}, "threshold_shift_V": 0.349, "largest_force_left_eV_per_angstrom": 0.268, "dopants": {"Mo": {"effective_coordination_number": 4.11, "oxygen_bond_angstrom": 1.801, "share_of_its_oxygens_on_Si": 0.12, "share_of_its_oxygens_on_Hf": 0.47}, "Yb": {"effective_coordination_number": 5.58, "oxygen_bond_angstrom": 2.234, "share_of_its_oxygens_on_Si": 0.43, "share_of_its_oxygens_on_Hf": 0.33}}, "Si_O_Si_bridges": 44, "oxygens_on_one_Si": 8, "O_O_bonds": 0}, "structure_from_the_learned_potentials": {"cell_angstrom": [10.5, 10.5, 30.0], "elements": "Si O O O O O O Si O Si O O Si O Si Si O O O O O O O Si O Si Si Si O Si O O Si O Si O O O Si Si O O O O O O Si Si O O O O O O Si Si O O O O O Si Si O O O O Si O Si O Si O Hf Hf O Hf Hf Hf O O Hf Hf O O Hf Hf O Hf O O O O O O O Hf O Hf Hf O O O Hf O O O O O O Hf O O Hf O O O Hf O O O Hf O O O Hf O Hf O O O O O O O Hf Hf O Hf Hf O O O O O Yb O O O O O O Mo Mo Yb O Mo O O O Yb O O O Mo O Yb O O O", "tags": "00010101010100010110011010101001110000010110100111100011001011001011111012222121222122121121212221111221221122111111122222211221112121211221211111111111111111111111111111", "positions_angstrom": [[4.192, 7.309, 6.283], [10.113, 2.678, 6.959], [5.676, 0.878, 5.161], [4.072, 4.933, 12.166], [7.445, 2.252, 6.667], [3.792, 7.442, 12.576], [2.158, 2.069, 6.438], [4.494, 7.733, 14.02], [2.629, 6.923, 6.056], [1.9, 2.231, 12.5], [1.363, 6.406, 8.384], [2.273, 6.464, 10.802], [7.486, 5.762, 8.618], [6.693, 7.176, 8.505], [5.198, 10.013, 5.98], [8.084, 0.361, 9.768], [8.448, 8.192, 6.417], [7.542, 5.126, 10.1], [6.025, 7.325, 13.761], [10.499, 6.681, 6.016], [5.989, 3.708, 5.293], [3.785, 3.177, 10.135], [10.402, 7.426, 10.565], [3.377, 1.341, 7.234], [8.223, 7.641, 12.326], [1.363, 6.176, 6.756], [7.406, 6.663, 13.386], [5.959, 2.256, 6.044], [4.258, 9.248, 14.426], [1.162, 3.162, 7.119], [6.44, 9.789, 7.002], [8.884, 3.671, 11.806], [0.929, 6.284, 9.945], [8.776, 0.235, 11.198], [8.837, 1.728, 7.264], [5.156, 6.067, 5.924], [8.263, 9.516, 8.82], [6.666, 4.734, 7.664], [5.213, 7.354, 9.121], [10.327, 4.458, 11.929], [4.788, 8.552, 5.377], [6.078, 3.295, 11.495], [4.748, 6.211, 10.146], [4.737, 2.256, 7.144], [4.11, 0.277, 11.305], [1.644, 3.34, 8.675], [6.424, 5.077, 6.07], [5.494, 10.103, 10.867], [6.284, 4.601, 15.876], [3.551, 2.585, 12.653], [0.896, 3.518, 12.745], [8.926, 6.031, 7.934], [8.643, 1.626, 8.872], [3.774, 10.405, 6.65], [4.446, 3.481, 11.573], [7.401, 4.278, 11.48], [4.245, 7.67, 7.881], [7.83, 5.786, 5.569], [5.29, 8.669, 10.104], [1.404, 4.589, 6.433], [10.173, 5.931, 12.68], [9.893, 7.468, 12.122], [8.938, 6.659, 6.424], [8.978, 0.225, 6.652], [1.848, 0.98, 13.51], [2.813, 1.052, 8.731], [0.298, 4.851, 10.416], [2.466, 2.334, 9.657], [1.62, 1.876, 10.945], [3.729, 6.32, 11.429], [1.617, 6.248, 16.834], [8.029, 9.513, 7.209], [7.364, 9.118, 15.05], [9.571, 1.568, 24.412], [4.323, 9.401, 23.311], [0.824, 7.962, 24.836], [6.072, 1.566, 24.413], [7.782, 3.19, 19.52], [9.571, 6.817, 24.411], [9.062, 1.82, 18.771], [2.573, 8.284, 23.018], [7.821, 9.404, 23.314], [2.573, 6.814, 24.408], [4.359, 4.307, 21.14], [0.819, 5.521, 24.778], [0.822, 4.15, 23.309], [9.433, 5.74, 20.585], [7.817, 5.524, 24.784], [2.489, 0.757, 20.845], [6.22, 10.056, 12.384], [7.823, 2.716, 24.838], [7.962, 9.72, 20.845], [6.072, 3.036, 23.023], [4.333, 6.909, 21.109], [7.823, 7.965, 24.839], [4.322, 7.962, 24.837], [7.821, 4.154, 23.312], [2.714, 9.992, 19.228], [7.564, 8.358, 19.292], [6.097, 0.578, 20.691], [5.835, 7.136, 19.201], [2.572, 3.034, 23.017], [4.32, 2.713, 24.837], [4.215, 8.381, 19.676], [7.817, 0.275, 24.787], [9.56, 0.315, 22.827], [2.272, 7.405, 19.79], [9.694, 7.52, 19.439], [0.825, 2.712, 24.836], [2.568, 0.31, 22.826], [2.728, 5.629, 20.629], [6.117, 4.516, 19.031], [4.273, 9.716, 21.243], [9.175, 0.67, 17.07], [9.094, 4.635, 19.061], [7.886, 1.761, 21.026], [10.46, 10.41, 18.764], [0.823, 9.4, 23.31], [9.571, 8.289, 23.023], [6.067, 0.314, 22.827], [0.819, 0.272, 24.78], [4.322, 4.152, 23.31], [2.569, 5.56, 22.825], [4.714, 2.836, 17.15], [2.613, 1.933, 18.68], [6.072, 6.814, 24.412], [6.066, 5.563, 22.825], [6.036, 5.766, 20.753], [9.271, 0.406, 14.912], [0.777, 9.623, 21.119], [4.323, 0.271, 24.782], [7.701, 6.942, 20.823], [6.073, 8.287, 23.023], [3.419, 0.479, 16.455], [9.56, 5.564, 22.826], [4.416, 3.156, 19.28], [9.646, 0.741, 20.599], [9.572, 3.038, 23.023], [2.572, 1.565, 24.41], [0.791, 8.656, 19.315], [4.322, 5.52, 24.781], [5.897, 9.621, 19.293], [7.75, 4.422, 21.207], [0.834, 5.015, 20.998], [0.804, 1.777, 20.932], [5.299, 6.014, 17.416], [8.197, 9.528, 17.617], [4.053, 6.776, 15.329], [4.225, 1.738, 20.796], [9.955, 8.468, 16.017], [1.663, 9.013, 17.322], [3.513, 4.964, 18.833], [2.184, 0.521, 17.593], [2.523, 7.572, 16.335], [8.254, 10.014, 13.053], [0.75, 0.926, 16.531], [8.275, 8.016, 16.018], [1.84, 8.171, 14.818], [7.383, 7.114, 17.346], [7.572, 2.089, 16.65], [4.414, 0.505, 13.362], [8.283, 6.606, 14.768], [6.112, 1.978, 19.21], [5.633, 2.032, 14.526], [6.074, 2.855, 16.019], [7.123, 5.245, 12.736], [0.674, 10.002, 14.539], [10.286, 8.801, 12.962], [6.462, 0.529, 9.939], [3.968, 7.787, 17.636]]}, "structure_after_r2SCAN": {"cell_angstrom": [10.5, 10.5, 30.0], "elements": "Si O O O O O O Si O Si O O Si O Si Si O O O O O O O Si O Si Si Si O Si O O Si O Si O O O Si Si O O O O O O Si Si O O O O O O Si Si O O O O O Si Si O O O O Si O Si O Si O Hf Hf O Hf Hf Hf O O Hf Hf O O Hf Hf O Hf O O O O O O O Hf O Hf Hf O O O Hf O O O O O O Hf O O Hf O O O Hf O O O Hf O O O Hf O Hf O O O O O O O Hf Hf O Hf Hf O O O O O Yb O O O O O O Mo Mo Yb O Mo O O O Yb O O O Mo O Yb O O O", "tags": "00010101010100010110011010101001110000010110100111100011001011001011111012222121222122121121212221111221221122111111122222211221112121211221211111111111111111111111111111", "positions_angstrom": [[4.192, 7.309, 6.283], [10.113, 2.678, 6.959], [5.676, 0.878, 5.161], [4.154, 4.874, 12.165], [7.445, 2.252, 6.667], [3.776, 7.395, 12.429], [2.158, 2.069, 6.438], [4.477, 7.63, 13.868], [2.629, 6.923, 6.056], [1.882, 2.165, 12.476], [1.363, 6.406, 8.384], [2.239, 6.199, 10.802], [7.486, 5.762, 8.618], [6.693, 7.176, 8.505], [5.198, 10.013, 5.98], [8.067, 0.363, 9.749], [8.448, 8.192, 6.417], [7.551, 5.096, 10.09], [6.02, 7.289, 13.632], [10.499, 6.681, 6.016], [5.989, 3.708, 5.293], [3.759, 3.159, 10.147], [10.425, 7.361, 10.515], [3.377, 1.341, 7.234], [8.186, 7.553, 12.168], [1.363, 6.176, 6.756], [7.388, 6.601, 13.257], [5.959, 2.256, 6.044], [4.138, 9.096, 14.4], [1.162, 3.162, 7.119], [6.44, 9.789, 7.002], [8.856, 3.568, 11.787], [0.904, 6.177, 9.914], [8.77, 0.241, 11.171], [8.837, 1.728, 7.264], [5.156, 6.067, 5.924], [8.263, 9.516, 8.82], [6.666, 4.734, 7.664], [5.213, 7.354, 9.121], [10.291, 4.367, 11.883], [4.788, 8.552, 5.377], [6.079, 3.199, 11.442], [4.731, 6.166, 10.082], [4.737, 2.256, 7.144], [4.101, 0.27, 11.306], [1.644, 3.34, 8.675], [6.424, 5.077, 6.07], [5.479, 10.084, 10.86], [6.37, 4.603, 15.588], [3.529, 2.528, 12.651], [0.874, 3.451, 12.721], [8.926, 6.031, 7.934], [8.643, 1.626, 8.872], [3.774, 10.405, 6.65], [4.456, 3.404, 11.574], [7.387, 4.193, 11.43], [4.245, 7.67, 7.881], [7.83, 5.786, 5.569], [5.275, 8.652, 10.109], [1.404, 4.589, 6.433], [10.133, 5.849, 12.614], [9.858, 7.38, 12.04], [8.938, 6.659, 6.424], [8.978, 0.225, 6.652], [1.845, 0.87, 13.437], [2.813, 1.052, 8.731], [0.203, 4.763, 10.354], [2.451, 2.323, 9.65], [1.596, 1.839, 10.92], [3.721, 6.198, 11.361], [1.604, 6.26, 16.759], [8.029, 9.513, 7.209], [7.344, 9.073, 14.912], [9.622, 1.565, 24.053], [4.374, 9.398, 22.952], [0.875, 7.959, 24.476], [6.123, 1.563, 24.053], [7.854, 3.168, 19.192], [9.622, 6.814, 24.052], [9.159, 1.807, 18.505], [2.624, 8.282, 22.659], [7.872, 9.401, 22.955], [2.623, 6.811, 24.049], [4.408, 4.287, 20.8], [0.87, 5.519, 24.418], [0.873, 4.148, 22.95], [9.493, 5.723, 20.239], [7.868, 5.521, 24.425], [2.563, 0.71, 20.484], [6.189, 9.997, 12.375], [7.874, 2.713, 24.479], [7.998, 9.692, 20.565], [6.123, 3.034, 22.663], [4.371, 6.873, 20.77], [7.874, 7.962, 24.479], [4.372, 7.96, 24.478], [7.872, 4.151, 22.953], [2.776, 9.955, 18.854], [7.595, 8.334, 19.024], [6.166, 0.565, 20.367], [5.863, 7.112, 18.898], [2.623, 3.031, 22.658], [4.371, 2.71, 24.477], [4.257, 8.349, 19.35], [7.868, 0.272, 24.427], [9.611, 0.312, 22.468], [2.316, 7.388, 19.462], [9.771, 7.506, 19.164], [0.875, 2.71, 24.477], [2.618, 0.307, 22.467], [2.777, 5.616, 20.28], [6.182, 4.485, 18.719], [4.287, 9.693, 20.899], [9.234, 0.646, 16.834], [9.142, 4.624, 18.722], [7.944, 1.734, 20.696], [10.496, 10.354, 18.44], [0.874, 9.398, 22.951], [9.622, 8.286, 22.664], [6.118, 0.311, 22.467], [0.87, 0.269, 24.42], [4.373, 4.149, 22.95], [2.62, 5.557, 22.466], [4.79, 2.846, 16.868], [2.709, 1.915, 18.394], [6.123, 6.811, 24.052], [6.117, 5.56, 22.466], [6.089, 5.742, 20.417], [9.337, 0.321, 14.756], [0.852, 9.578, 20.754], [4.373, 0.268, 24.423], [7.75, 6.902, 20.498], [6.124, 8.284, 22.664], [3.5, 0.613, 16.063], [9.611, 5.561, 22.466], [4.487, 3.119, 18.981], [9.713, 0.712, 20.278], [9.623, 3.035, 22.664], [2.623, 1.562, 24.05], [0.853, 8.636, 18.94], [4.373, 5.518, 24.422], [5.944, 9.587, 19.01], [7.81, 4.399, 20.865], [0.888, 4.994, 20.658], [0.873, 1.718, 20.592], [5.302, 5.939, 17.15], [8.217, 9.528, 17.401], [4.032, 6.575, 15.103], [4.295, 1.704, 20.475], [10.014, 8.407, 15.904], [1.76, 9.089, 16.874], [3.604, 4.946, 18.5], [2.282, 0.548, 17.237], [2.54, 7.476, 16.053], [8.247, 9.968, 12.975], [0.807, 0.996, 16.29], [8.313, 7.988, 15.855], [1.759, 7.874, 14.517], [7.471, 7.052, 17.167], [7.653, 2.107, 16.431], [4.35, 0.415, 13.369], [8.311, 6.589, 14.609], [6.175, 1.96, 18.899], [5.738, 1.972, 14.291], [6.167, 2.86, 15.754], [7.098, 5.154, 12.69], [0.726, 9.816, 14.434], [10.22, 8.718, 12.885], [6.445, 0.515, 9.932], [4.007, 7.745, 17.335]]}, "run_times": ["melt and quench of 2 cells with the learned potential PET-MAD, 64 runs (170 atoms): 2,215 to 4,688 s each on 4 vCPUs (AMD EPYC, Intel Xeon).", "r²SCAN relaxation in VASP, 128 runs (170 atoms): 1,305 to 7,396 s each on 16 vCPUs (AMD EPYC, Intel Xeon).", "HSE06 single point in VASP, 4 runs (170 atoms): 1,923 to 3,424 s each on 16 vCPUs (AMD EPYC, Intel Xeon)."]}